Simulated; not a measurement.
{"title": "The resistivity that dilute Sb adds to Al3Sc", "method": "Plane-wave PAW DFT in our DFT code, at 570 eV with a Fermi–Dirac smearing of 0.1 eV. In a small cell of 64 sites, r²SCAN relaxed each defect from one or more shaken starts with no symmetry, and the lowest end was searched for lower electronic and magnetic states in each functional but LAK, which is run without spin, and only where r²SCAN finds no moment. A moment that gains under 0.01 eV is dropped. That form, and up to two within 0.2 eV of it, were then relaxed with their symmetry held in a large cell of 216 sites at the crystal's own lattice, which chose between them. The resistivity is that of a lone defect in the infinite metal, to all orders in the large cell's self-consistent potential (on 4×4×4 k-points), and is averaged over its equivalent sites and orientations. One at.% is one defect for each 100 of the crystal's atoms. PBEsol, RPBE and LAK take the same structure, scaled to their own volume of the crystal. It's the cold, dilute limit, with no phonons, clusters or Kondo effect, and with no spin–orbit coupling unless that is named.", "our tests": "In our r²SCAN tests on about ten symmetric defects in six good metals, a denser mesh or a smearing of 0.04 eV changed the resistivity by at most 2%, and a cell of half the size by at most 4% (or 5% for one very weak scatterer). On 28 impurities' places, about twice as many fresh starts of the same kinds found nothing lower by more than about 0.01 eV, but other kinds of start often did. The functionals' spread is no bound on the error. Where H, B, C, N, O, F, P, S, Cl or Ar stands for a host atom, it was also searched from farther off that site. That found a lower form or pair at about one site in five, as their records say. Other guests had that search only in a few roomy hosts. About 600 of the searched sites also had a wider search in VASP, which led to a still lower form or pair at about 4% of them, so some of the rest probably have one too.", "lab check": "This method passed its lab check on elemental metals. The main method differed from the measured residual resistivities of 67 solutes and vacancies, in 12 elemental metals, by 30% on average, where our limit for passing is 35%. The 6 vacancies were off by a factor of 1.6 on average (5 too high), and the 12 solutes in cobalt by a factor of 1.6 on average (11 too low). The worst was a magnetic solute, too low by a factor of 4.9 in r²SCAN, but within a quarter in three other functionals. The main method differed from 6 less certain values, among them Ru's only two, by a factor of 2.3 on average. We found no measurement for Rh, Ir or a compound.", "host": {"formula": "Al3Sc", "structure": "L12", "space group": "Pm-3m (221)", "a, b and c in r²SCAN, Å": [4.087, 4.087, 4.087]}, "defects": [{"defect": "Sb on the Sc site", "the added resistivity in the dilute limit, in µΩ·cm per at.%, as a mean over directions": {"r²SCAN": 10.9, "PBEsol": 10.8, "RPBE": 10.8, "LAK": 10.3}, "the methods' range, as % of their mean": 6, "that resistivity from the small cell, in r²SCAN": {"relaxed": 10.8, "with the host's atoms left on their sites": 10.2}, "the relaxed defect, in r²SCAN": {"nearest atoms' distances from it, Å (and those of their sites in the perfect crystal)": ["12 Al at 2.92 (2.89)"], "largest move of a host atom, Å": 0.03, "swelling of the crystal at a fixed number of sites, Å³, from the stress": 10.5, "Bader charge, e": -1.09, "host atoms' median Bader charges, e": {"Sc": 1.26, "Al": -0.42}}, "search": {"starts": 1}, "doubts": ["Some of these results are doubtful; see the notes after them."], "notes_on_the_results": {"doubts": ["In r²SCAN it lies 0.7 eV above two separate defects, Sb on the Al site and Al on the Sc site, so it's probably only metastable against parting into those."]}}, {"defect": "Sb on the Al site", "the added resistivity in the dilute limit, in µΩ·cm per at.%, as a mean over directions": {"r²SCAN": 2.85, "PBEsol": 2.87, "RPBE": 3.18, "LAK": 2.81}, "the methods' range, as % of their mean": 13, "that resistivity from the small cell, in r²SCAN": {"relaxed": 2.96, "with the host's atoms left on their sites": 3.75}, "the relaxed defect, in r²SCAN": {"nearest atoms' distances from it, Å (and those of their sites in the perfect crystal)": ["4 Sc at 2.89 (2.89)", "8 Al at 2.99 (2.89)"], "largest move of a host atom, Å": 0.1, "swelling of the crystal at a fixed number of sites, Å³, from the stress": 8.3, "Bader charge, e": -1.58, "host atoms' median Bader charges, e": {"Sc": 1.26, "Al": -0.42}}, "search": {"starts": 1}}], "where it sits": {"about": "Each place's energy over the lowest one's, in eV, with any host atom that it replaces returned to the crystal. Vibrations are left out, and this doesn't say how much dissolves. The energies depend on the host's chemical potentials, and are given at the two outer bounds, where one of its own point defects costs nothing. A compound that forms a second phase first can stop an eV or more short of either. A functional is left out if those defects lack it, or if in it they would form by themselves. A place that is lowest at both bounds is lowest at any composition, and otherwise these don't settle it.", "at the bound that is rich in Al": {"on the Sc site": {"r²SCAN": 0.9, "PBEsol": 0.62, "RPBE": 0.66}, "on the Al site": {"r²SCAN": 0.0, "PBEsol": 0.0, "RPBE": 0.0}}, "at the bound that is rich in Sc": {"on the Sc site": {"r²SCAN": 4.36, "PBEsol": 4.0, "RPBE": 3.63}, "on the Al site": {"r²SCAN": 0.0, "PBEsol": 0.0, "RPBE": 0.0}}, "halfway between those": {"on the Sc site": {"r²SCAN": 2.63, "PBEsol": 2.31, "RPBE": 2.15}, "on the Al site": {"r²SCAN": 0.0, "PBEsol": 0.0, "RPBE": 0.0}}}, "series": ["The resistivity of Sb in place of an atom in conductors for wiring", "The resistivity of foreign atoms on the Sc site of Al3Sc", "The resistivity of foreign atoms on the Al site of Al3Sc"], "structures, in r²SCAN": {"crystal": {"primitive vectors, Å": [[4.0871, 0.0, 0.0], [0.0, 4.0871, 0.0], [0.0, 0.0, 4.0871]], "atoms, Å": ["Sc 0 0 0", "Al 0 2.0435 2.0435", "Al 2.0435 0 2.0435", "Al 2.0435 2.0435 0"], "supercell, in primitive vectors": [[3, 0, 3], [0, 3, 3], [-3, 0, 3]]}, "Sb on the Sc site": {"place in the crystal, Å": [0.0, 0.0, 0.0], "nearest atoms, from there": ["Sb 0 0 0", "Al -2.062 -2.062 0", "Al 0 2.062 2.062", "Al 2.062 0 2.062", "Al 2.062 2.062 0", "Al 0 2.062 -2.062", "Al 2.062 0 -2.062", "Al 0 -2.062 -2.062", "Al 0 -2.062 2.062", "Al 2.062 -2.062 0", "Al -2.062 0 -2.062", "Al -2.062 0 2.062", "Al -2.062 2.062 0", "Sc 4.117 0 0", "Sc 0 0 4.117", "Sc 0 0 -4.117", "Sc 0 4.117 0", "Sc 0 -4.117 0", "Sc -4.117 0 0"]}, "Sb on the Al site": {"place in the crystal, Å": [0.0, 2.044, 2.044], "nearest atoms, from there": ["Sb 0 0 0", "Sc 0 -2.042 -2.042", "Sc 0 -2.042 2.042", "Sc 0 2.042 2.042", "Sc 0 2.042 -2.042", "Al -2.109 0 2.126", "Al 2.109 -2.126 0", "Al 2.109 0 -2.126", "Al 2.109 0 2.126", "Al 2.109 2.126 0", "Al -2.109 -2.126 0", "Al -2.109 0 -2.126", "Al -2.109 2.126 0", "Al 4.066 0 0", "Al -4.066 0 0", "Al 0 0 4.092", "Al 0 0 -4.092", "Al 0 4.092 0", "Al 0 -4.092 0"]}}, "run_times": ["r²SCAN relaxation of the perfect crystal in our DFT code (4 atoms): 6 s on 8 vCPUs (AMD EPYC).", "r²SCAN relaxations from several starts, without symmetry, in our DFT code, 2 runs (64 atoms): 216 to 354 s each on 16 vCPUs (AMD EPYC).", "r²SCAN search for lower electronic states in our DFT code, 2 runs (64 atoms): 292 to 428 s each on 16 vCPUs (Intel Xeon, Intel Xeon 6975P-C).", "PBEsol stresses of the perfect crystal, for its volume, in our DFT code (4 atoms): 9 s on 8 vCPUs (AMD EPYC).", "PBEsol search for lower electronic states in our DFT code, 2 runs (64 atoms): 55 to 75 s each on 16 vCPUs (AMD EPYC, Intel Xeon).", "RPBE stresses of the perfect crystal, for its volume, in our DFT code (4 atoms): 8 s on 8 vCPUs (AMD EPYC).", "RPBE search for lower electronic states in our DFT code, 2 runs (64 atoms): 47 to 98 s each on 16 vCPUs (AMD EPYC, Intel Xeon).", "r²SCAN relaxation in our DFT code, 2 runs (216 atoms): 145 to 480 s each on 16 vCPUs (Intel Xeon).", "r²SCAN residual resistivity in our DFT code, 6 runs (64 to 216 atoms): 27 to 554 s each on 16 vCPUs (AMD EPYC, Intel Xeon, Intel Xeon 6975P-C).", "PBEsol residual resistivity in our DFT code, 2 runs (216 atoms): 271 to 553 s each on 16 vCPUs (AMD EPYC 9755, Intel Xeon 6975P-C).", "RPBE residual resistivity in our DFT code, 2 runs (216 atoms): 272 to 588 s each on 16 vCPUs (AMD EPYC 9755, Intel Xeon 6975P-C).", "LAK stresses of the perfect crystal, for its volume, in our DFT code (4 atoms): 9 s on 8 vCPUs (AMD EPYC).", "LAK residual resistivity in our DFT code, 2 runs (216 atoms): 344 to 670 s each on 16 vCPUs (AMD EPYC 9755, Intel Xeon 6975P-C).", "r²SCAN single point on the perfect supercell in our DFT code, 2 runs (64 to 216 atoms): 6 to 18 s each on 16 vCPUs (AMD EPYC).", "PBEsol single point on the perfect supercell in our DFT code (216 atoms): 18 s on 16 vCPUs (AMD EPYC).", "RPBE single point on the perfect supercell in our DFT code (216 atoms): 18 s on 16 vCPUs (AMD EPYC).", "r²SCAN stresses of the perfect crystal, for its volume, in our DFT code (4 atoms): 10 s on 8 vCPUs (AMD EPYC)."]}